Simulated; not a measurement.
{"step": "CH2CH* → CH2C* + H*", "face": "RuAl(100)", "about": "Part of a network of reactions for the thermal atomic layer deposition of RuAl on itself. The slab was cut from the crystal at rev-vdW-DF2's lattice (a = 2.993 Å), and is 8.8 Å thick, with its lowest 57% of atoms held and Al outermost. In rev-vdW-DF2 it had the lowest surface energy of 8 endings of 5 low-index faces that aren't polar, each in its smallest cell, at chemical potentials midway between those of the film's equilibria with its two neighbouring solids. In rev-vdW-DF2's tests of this slab with Cl, CO and an adatom, a finer k-mesh than the energies' moved an energy of adsorption by up to 0.02 eV (0.9%), a wider cell (where the site was the same) by 0.02 eV (0.9%), and more held layers by 0.02 eV (1.2%), where the percentages are of those energies' mean size.", "method": "Plane-wave PAW DFT in our DFT code. rev-vdW-DF2 made the structures and vibrations, from starts that learned potentials proposed, and r²SCAN+rVV10, optB88-vdW and RPBE are single points on those structures. optB88-vdW is close kin to rev-vdW-DF2, so their agreement shows little, and RPBE has no dispersion, so it binds large fragments too weakly. A star marks what is adsorbed. Each fragment is alone in its cell on a clean face, where a film that grows is crowded and rough. Energies are electronic, with no zero-point energy unless they say so. The slab is Al48Ru36, with its lowest 48 atoms held, in a cell of 1.07 nm² by 25 Å, with a dipole correction. Its k-mesh is 2×2 shifted for structures and 3×3 for energies, which are extrapolated from a Gaussian smearing of 0.2 eV. Each energy had a search for lower electronic states. rev-vdW-DF2's also tested for a magnet, and the other methods have spin only where it found one. Wavenumbers are with the slab held still, so by the reduced mass the stretch of a bond to one of its atoms is too low, by up to about half where that atom is much the lighter. Reactants and products are each at their lowest found, and apart, from runs that aren't among those timed here. Atoms count as bonded within 1.22 times the sum of their covalent radii plus 0.1 Å, and hollows of different stacking aren't told apart.", "search": "The learned potential PET-MAD began 18 scans and 40 guesses with the bonds half made, and refined the lowest, which it also tried at 24 other places. Another learned potential climbed from 32 copies of the lowest tops. DFT tried 2 of the lowest paths, and a lower one may exist. Moves between sites and conformers are taken to be faster than the step. One calculator jumped between all these structures, which is the likely cause of any warning on its trajectory's energy.", "known_errors": ["Against 15 barriers of small molecules on Ru, Rh, Ir and NiAl, derived from measurements (three are those of functionals that match molecular beams, one of them RPBE), the mean absolute error was 0.41 eV (46% of the mean size) in rev-vdW-DF2, 0.50 (55%) in r²SCAN+rVV10, 0.35 (39%) in optB88-vdW and 0.16 (18%) in RPBE. On average rev-vdW-DF2 put the 7 from the gas 0.56 eV (77%) too low, the 5 splittings on the surface 0.29 eV (31%) too low and the 3 recombinations 0.28 eV (22%) too high. In rev-vdW-DF2, 29 differences between them of over 0.2 eV (0.87 on average) were 58% off, and 86% had the right sign. So rev-vdW-DF2 missed our pass mark (0.2 eV and 25%, with differences under 50% off and 85% right in sign). RPBE met it. Trends between faces are barely tested. No measured case had a halogen, a precursor or a large ligand, or was on Mo or a silicide.", "A random 162 steps were searched again on PET-MAD alone, about three times as hard and from another seed. In rev-vdW-DF2 its top was over 0.1 eV lower (about 14% of a typical barrier) in 24, and that much higher in 11. Only 10 of the lower ones were converged saddles that lead to the products, and those were at most 0.5 eV lower.", "As a test of the program alone, VASP made r²SCAN+rVV10 single points on the same structures for 1099 steps of smaller fragments without spin. Its barriers differed from our DFT code's by a mean 0.004 eV (0.6% of their mean size), and by at most 0.03."], "outcome": "The top is a saddle that was converged on DFT's forces, with a negative curvature along its mode. DFT relaxations from its two sides gave the structures before and after it. Those could stop at 0.05 eV/Å, so either may be a shelf and no true minimum.", "top_above_the_reactants_eV": {"rev-vdW-DF2": 0.97, "r²SCAN+rVV10": 1.02, "optB88-vdW": 1.07, "RPBE": 1.26, "range": "0.29 eV, 27% of their mean size (0.10 eV without RPBE)"}, "reaction_energy_eV": {"rev-vdW-DF2": 0.71, "r²SCAN+rVV10": 0.78, "optB88-vdW": 0.76, "RPBE": 0.94, "range": "0.23 eV, 29% of their mean size (0.07 eV without RPBE)", "signs": "agree"}, "rates": {"about": "By transition-state theory, at kT/h over the highest in free energy of the top and the two sides, with no tunnelling, diffusion or count of equivalent paths. Where two fragments meet, a constant is per site, and is to be multiplied by both coverages. The adsorbate's atoms vibrate harmonically on a rigid slab, with imaginary modes and those under 50 cm⁻¹ raised to that, which understates the entropy of what is loosely bound.", "°C": [200, 300, 400], "forward": {"rev-vdW-DF2_zero_point_change_to_the_top_eV": -0.15, "rev-vdW-DF2_prefactor_over_the_top_at_300_°C_per_s": "3.2e+11", "log10_rate_constant_per_s": {"rev-vdW-DF2": [2.7, 4.3, 5.4], "r²SCAN+rVV10": [2.3, 3.9, 5.0], "optB88-vdW": [1.7, 3.4, 4.7], "RPBE": [-0.4, 1.7, 3.2], "range": [3.1, 2.6, 2.2], "range_without_RPBE": [1.0, 0.9, 0.7]}}, "backward": {"rev-vdW-DF2_zero_point_change_to_the_top_eV": -0.02, "rev-vdW-DF2_prefactor_over_the_top_at_300_°C_per_s": "4.3e+12", "log10_rate_constant_per_s": {"rev-vdW-DF2": [10.0, 10.5, 10.8], "r²SCAN+rVV10": [10.4, 10.8, 11.1], "optB88-vdW": [9.6, 10.1, 10.5], "RPBE": [9.4, 10.0, 10.4], "range": [1.0, 0.8, 0.7], "range_without_RPBE": [0.8, 0.7, 0.6]}}}, "in_rev-vdW-DF2": {"apart": {"CH2CH*": "C to 1 Al", "CH2C*": "C to 2 Al and 1 Ru; C to 1 Al", "H*": "H to 1 Al"}, "along_the_path": {"before": {"eV_against_the_top_on_the_structures_mesh": -0.65, "parting_C1–H2_Å": 1.14, "bonded": "C to 3 Al and 1 Ru; H to 1 Al; C to 1 Al"}, "top": {"eV_against_the_top_on_the_structures_mesh": 0.0, "parting_C1–H2_Å": 1.81, "bonded": "C to 3 Al and 1 Ru; H to 1 Al; C to 1 Al"}, "after": {"eV_against_the_top_on_the_structures_mesh": -0.27, "parting_C1–H2_Å": 2.78, "bonded": "C to 2 Al and 1 Ru; H to 1 Al; C to 1 Al"}}, "at_the_top": {"bonds_to_the_slab_Å": {"C1–Al(s)": [1.96, 2.29, 2.4], "C1–Ru(s)": [2.22], "H2–Al(s)": [1.66], "C3–Al(s)": [2.12]}, "own_bonds_Å": {"C1–C3": 1.43, "C3–H4": 1.1, "C3–H5": 1.11}, "bader_charge_e": -2.12, "bader_charges_e": {"C1": -1.03, "H2": -0.57, "C3": -0.47, "H4": 0.01, "H5": -0.05}, "work_function_eV": {"clean": 3.36, "with_it": 3.73}, "d_band_centre_of_the_bonded_atoms_when_clean_eV": -1.24, "largest_move_of_a_slab_atom_Å": 0.18, "wavenumbers_cm-1": "684i 182 294 328 441 496 608 639 854 1019 1188 1425 1621 2817 2981", "structure_Å": "C1 0.00 0.00 1.00; H2 -1.66 -0.10 1.73; C3 0.80 0.74 1.93; H4 1.10 0.26 2.87; H5 0.64 1.83 2.08; Ru(s) -0.17 0.41 -1.18; Al(s) -2.25 -0.03 0.18; Al(s) 0.24 -1.74 0.13; Al(s) 1.96 0.84 0.16"}}, "run_times": ["a search for a fragment's poses with the learned potential PET-MAD (89 atoms): 167 s on 16 vCPUs (AMD EPYC).", "a search for a step's saddles with the learned potential PET-MAD (89 atoms): 486 s on 16 vCPUs (AMD EPYC).", "rev-vdW-DF2 search for a saddle and its ends in our DFT code, with the learned potential PET-MAD choosing the steps (89 atoms): 721 s on 16 vCPUs (AMD EPYC).", "rev-vdW-DF2 relaxation of a slab in our DFT code (84 atoms): 28 s on 16 vCPUs (AMD EPYC).", "rev-vdW-DF2 single point on a slab in our DFT code, with a search for lower electronic states, 3 runs (84 to 89 atoms): 19 to 361 s each on 16 vCPUs (AMD EPYC).", "r²SCAN+rVV10 single point on a slab in our DFT code, with a search for lower electronic states, 2 runs (84 to 89 atoms): 89 to 165 s each on 16 vCPUs (AMD EPYC).", "optB88-vdW single point on a slab in our DFT code, with a search for lower electronic states, 2 runs (84 to 89 atoms): 42 to 68 s each on 16 vCPUs (AMD EPYC).", "RPBE single point on a slab in our DFT code, with a search for lower electronic states, 2 runs (84 to 89 atoms): 21 to 42 s each on 16 vCPUs (AMD EPYC).", "searches for saddles and their ends with a learned potential, and not DFT (89 atoms): 7 s on one shared H100.", "rev-vdW-DF2 force constants of an adsorbate by finite differences in our DFT code (89 atoms): 540 s on 16 vCPUs (AMD EPYC)."]}